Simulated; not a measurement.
{"step": "CH3OH* → CH2OH* + H*", "face": "CsCl-type RuSi(110)", "about": "Part of a network of reactions for the thermal atomic layer deposition of RuSi on itself. The slab was cut from the crystal at rev-vdW-DF2's lattice (a = 2.931 Å), and is 6.3 Å thick, with its lowest 50% of atoms held and Ru and Si outermost. In rev-vdW-DF2 it had the lowest surface energy of 8 endings of 5 low-index faces that aren't polar, each in its smallest cell, at chemical potentials midway between those of the film's equilibria with its two neighbouring solids. In rev-vdW-DF2's tests of this slab with Cl, CO and an adatom, a finer k-mesh than the energies' moved an energy of adsorption by up to 0.03 eV (1.5%), a wider cell (where the site was the same) by 0.02 eV (1.1%), and more held layers by 0.04 eV (2.2%), where the percentages are of those energies' mean size. The film is taken to be this form of the crystal, though it may grow in another, or be amorphous.", "method": "Plane-wave PAW DFT in our DFT code. rev-vdW-DF2 made the structures and vibrations, from starts that learned potentials proposed, and r²SCAN+rVV10, optB88-vdW and RPBE are single points on those structures. optB88-vdW is close kin to rev-vdW-DF2, so their agreement shows little, and RPBE has no dispersion, so it binds large fragments too weakly. A star marks what is adsorbed. Each fragment is alone in its cell on a clean face, where a film that grows is crowded and rough. Energies are electronic, with no zero-point energy unless they say so. The slab is Ru32Si32, with its lowest 32 atoms held, in a cell of 0.97 nm² by 22.5 Å, with a dipole correction. Its k-mesh is 2×2 shifted for structures and 3×3 for energies, which are extrapolated from a Gaussian smearing of 0.2 eV. Each energy had a search for lower electronic states. rev-vdW-DF2's also tested for a magnet, and the other methods have spin only where it found one. Wavenumbers are with the slab held still, so by the reduced mass the stretch of a bond to one of its atoms is too low, by up to about half where that atom is much the lighter. Reactants and products are each at their lowest found, and apart, from runs that aren't among those timed here. Free molecules and solids were relaxed in rev-vdW-DF2 too, in cells and meshes of their own, and each method has one cutoff for them and the slab. Atoms count as bonded within 1.22 times the sum of their covalent radii plus 0.1 Å, and hollows of different stacking aren't told apart.", "search": "The learned potential PET-MAD began 18 scans and 40 guesses with the bonds half made, and refined the lowest, which it also tried at 24 other places. Another learned potential climbed from 32 copies of the lowest tops. DFT tried 3 of the lowest paths, and a lower one may exist. Moves between sites and conformers are taken to be faster than the step. One calculator jumped between all these structures, which is the likely cause of any warning on its trajectory's energy.", "known_errors": ["Against 15 barriers of small molecules on Ru, Rh, Ir and NiAl, derived from measurements (three are those of functionals that match molecular beams, one of them RPBE), the mean absolute error was 0.41 eV (46% of the mean size) in rev-vdW-DF2, 0.50 (55%) in r²SCAN+rVV10, 0.35 (39%) in optB88-vdW and 0.16 (18%) in RPBE. On average rev-vdW-DF2 put the 7 from the gas 0.56 eV (77%) too low, the 5 splittings on the surface 0.29 eV (31%) too low and the 3 recombinations 0.28 eV (22%) too high. In rev-vdW-DF2, 29 differences between them of over 0.2 eV (0.87 on average) were 58% off, and 86% had the right sign. So rev-vdW-DF2 missed our pass mark (0.2 eV and 25%, with differences under 50% off and 85% right in sign). RPBE met it. Trends between faces are barely tested. No measured case had a halogen, a precursor or a large ligand, or was on Mo or a silicide.", "A random 162 steps were searched again on PET-MAD alone, about three times as hard and from another seed. In rev-vdW-DF2 its top was over 0.1 eV lower (about 14% of a typical barrier) in 24, and that much higher in 11. Only 10 of the lower ones were converged saddles that lead to the products, and those were at most 0.5 eV lower.", "As a test of the program alone, VASP made r²SCAN+rVV10 single points on the same structures for 1099 steps of smaller fragments without spin. Its barriers differed from our DFT code's by a mean 0.004 eV (0.6% of their mean size), and by at most 0.03."], "outcome": "The top is a saddle that was converged on DFT's forces, with a negative curvature along its mode. DFT relaxations from its two sides gave the structures before and after it. Those could stop at 0.05 eV/Å, so either may be a shelf and no true minimum.", "top_above_the_reactants_eV": {"rev-vdW-DF2": 1.13, "r²SCAN+rVV10": 1.23, "optB88-vdW": 1.22, "RPBE": 1.19, "range": "0.10 eV, 8% of their mean size (0.10 eV without RPBE)"}, "top_above_the_free_molecule_eV": {"rev-vdW-DF2": 0.54, "r²SCAN+rVV10": 0.52, "optB88-vdW": 0.61, "RPBE": 1.17, "range": "0.65 eV, 92% of their mean size (0.09 eV without RPBE)", "signs": "agree"}, "reaction_energy_eV": {"rev-vdW-DF2": 0.52, "r²SCAN+rVV10": 0.56, "optB88-vdW": 0.59, "RPBE": 0.76, "range": "0.24 eV, 40% of their mean size (0.07 eV without RPBE)", "signs": "agree"}, "rates": {"about": "By transition-state theory, at kT/h over the highest in free energy of the top and the two sides, with no tunnelling, diffusion or count of equivalent paths. Where two fragments meet, a constant is per site, and is to be multiplied by both coverages. The adsorbate's atoms vibrate harmonically on a rigid slab, with imaginary modes and those under 50 cm⁻¹ raised to that, which understates the entropy of what is loosely bound.", "°C": [200, 300, 400], "forward": {"rev-vdW-DF2_zero_point_change_to_the_top_eV": -0.16, "rev-vdW-DF2_prefactor_over_the_top_at_300_°C_per_s": "3.5e+12", "log10_rate_constant_per_s": {"rev-vdW-DF2": [2.2, 4.0, 5.3], "r²SCAN+rVV10": [1.1, 3.2, 4.6], "optB88-vdW": [1.2, 3.2, 4.7], "RPBE": [1.5, 3.5, 4.9], "range": [1.1, 0.8, 0.7], "range_without_RPBE": [1.1, 0.8, 0.7]}}, "backward": {"rev-vdW-DF2_zero_point_change_to_the_top_eV": -0.01, "rev-vdW-DF2_prefactor_over_the_top_at_300_°C_per_s": "2.8e+13", "log10_rate_constant_per_s": {"rev-vdW-DF2": [7.0, 8.1, 9.0], "r²SCAN+rVV10": [6.4, 7.7, 8.6], "optB88-vdW": [6.8, 8.0, 8.8], "RPBE": [8.9, 9.7, 10.3], "range": [2.5, 2.0, 1.7], "range_without_RPBE": [0.6, 0.4, 0.4]}}, "from_the_gas": {"about": "Of an ideal gas that is trapped at every collision, and then either leaves or takes this step, on 15 sites a nm².", "collisions_per_site_and_s_at_10_Pa": [14000.0, 13000.0, 12000.0], "log10_chance_per_collision": {"rev-vdW-DF2": [-8.4, -7.4, -6.7], "r²SCAN+rVV10": [-8.1, -7.2, -6.5], "optB88-vdW": [-9.1, -8.0, -7.2], "RPBE": [-15.1, -12.9, -11.4], "range": [7.0, 5.7, 4.9], "range_without_RPBE": [1.0, 0.8, 0.7]}}}, "in_rev-vdW-DF2": {"apart": {"CH3OH*": "O to 1 Ru", "CH2OH*": "C to 1 Ru; O to 1 Ru", "H*": "H to 1 Ru"}, "along_the_path": {"before": {"eV_against_the_top_on_the_structures_mesh": -0.81, "parting_C1–H4_Å": 1.14, "bonded": "no bond to the slab"}, "top": {"eV_against_the_top_on_the_structures_mesh": 0.0, "parting_C1–H4_Å": 1.74, "bonded": "C to 1 Ru; H to 1 Ru"}, "after": {"eV_against_the_top_on_the_structures_mesh": -0.08, "parting_C1–H4_Å": 2.19, "bonded": "C to 1 Ru; H to 1 Ru and 1 Si"}}, "at_the_top": {"bonds_to_the_slab_Å": {"C1–Ru(s)": [2.36], "H4–Ru(s)": [1.64]}, "own_bonds_Å": {"C1–H2": 1.1, "C1–H3": 1.1, "C1–O5": 1.38, "O5–H6": 0.98}, "bader_charge_e": -0.1, "bader_charges_e": {"C1": 0.42, "H2": 0.05, "H3": 0.04, "H4": -0.09, "O5": -1.06, "H6": 0.54}, "work_function_eV": {"clean": 5.14, "with_it": 5.04}, "d_band_centre_of_the_bonded_atoms_when_clean_eV": -1.33, "largest_move_of_a_slab_atom_Å": 0.18, "wavenumbers_cm-1": "591i 53 72 140 206 352 426 454 783 1016 1111 1170 1332 1441 1905 2966 3042 3515", "structure_Å": "C1 0.00 0.00 2.37; H2 -0.82 -0.48 2.92; H3 0.87 -0.66 2.35; H4 -1.33 0.40 1.31; O5 0.24 1.24 2.92; H6 1.03 1.64 2.50; Ru(s) -0.35 0.08 0.03"}}, "notes": ["No barrier was sought between the gas and its adsorbed state."], "run_times": ["a search for a fragment's poses with the learned potential PET-MAD (70 atoms): 169 s on 16 vCPUs (AMD EPYC).", "a search for a step's saddles with the learned potential PET-MAD (70 atoms): 1,124 s on 16 vCPUs (AMD EPYC).", "rev-vdW-DF2 search for a saddle and its ends in our DFT code, with the learned potential PET-MAD choosing the steps (70 atoms): 734 s on 16 vCPUs (AMD EPYC).", "rev-vdW-DF2 relaxation of a slab in our DFT code (64 atoms): 22 s on 16 vCPUs (AMD EPYC).", "rev-vdW-DF2 single point on a slab in our DFT code, with a search for lower electronic states, 3 runs (64 to 70 atoms): 13 to 187 s each on 16 vCPUs (AMD EPYC).", "r²SCAN+rVV10 single point on a slab in our DFT code, with a search for lower electronic states, 2 runs (64 to 70 atoms): 57 to 106 s each on 16 vCPUs (AMD EPYC).", "optB88-vdW single point on a slab in our DFT code, with a search for lower electronic states, 2 runs (64 to 70 atoms): 25 to 40 s each on 16 vCPUs (AMD EPYC).", "RPBE single point on a slab in our DFT code, with a search for lower electronic states, 2 runs (64 to 70 atoms): 15 to 33 s each on 16 vCPUs (AMD EPYC).", "searches for saddles and their ends with a learned potential, and not DFT (70 atoms): 23 s on one shared H100.", "rev-vdW-DF2 force constants of an adsorbate by finite differences in our DFT code (70 atoms): 451 s on 16 vCPUs (AMD EPYC)."]}